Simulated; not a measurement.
{"formula": "P3N5", "space_group": "C2/c", "property": "Bader charges", "method": {"name": "r²SCAN, with Bader's analysis of the density", "program": "our DFT code", "known_error": "In our tests on over 100 crystals, our DFT code's and VASP's mean charges of an element differed by 0.01 e in the median, and by about 0.3 e at most, in perchlorates, where our DFT code's match a calculation with all the electrons."}, "notes": ["A Bader charge is not an oxidation state: in a salt it's usually smaller, and in an alloy it also counts how the atoms share the space.", "Our own script averages the atoms' charges, and gives any maximum of the density on a bond between two like atoms of a non-metal or metalloid to those atoms.", "The remaining notes are on the crystal's structure and ground state.", "A measured crystal that otherwise matches it is reported with a distortion to a lower symmetry, which the calculated one lacks.", "The gap in r²SCAN is typically 20 to 30% too narrow, by our tests."], "values": {"mean_charges_e": {"P": 3.69, "N": -2.21}, "mean_basin_volumes_Å3": {"P": 3.5, "N": 17.5}}, "structure": {"cell": {"a": 8.132, "b": 5.862, "c": 9.183, "beta": 115.73}, "sites": [["P", "4e", 0, 0.4825, 0.25], ["P", "8f", 0.134, 0.2041, 0.0551], ["N", "4a", 0, 0, 0], ["N", "8f", 0.1315, 0.3612, 0.1914], ["N", "8f", 0.1448, 0.3554, 0.9001]], "relaxed_in": "r²SCAN", "starting_structure": "a measured one from the Crystallography Open Database"}, "ground_state": {"method": "r²SCAN", "program": "our DFT code", "energy_above_hull_meV_per_atom": 0, "magnetic_order": "none"}, "notes_on_the_results": {"notes": ["The remaining notes are on the crystal's structure and ground state.", "The crystal's relaxation began in space group Cc with 16 atoms in the primitive cell, and ended within 0.03 Å of the higher symmetry of space group C2/c."]}, "run_times": {"this_property": ["Our DFT code, r²SCAN single point with Bader charges (16 atoms, 192 k-points): 13 s on 16 vCPUs (AMD EPYC)."]}}